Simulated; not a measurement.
{"title": "A matched pair for the selective deposition of HfO₂: HfCl₄, with BuCCH as the inhibitor, on W(110) and on Si₃N₄", "precursor": "HfCl₄ [hafnium tetrachloride]", "inhibitor": "BuCCH [1-hexyne]", "co-reactant": "H₂O [water]", "series": ["Selective deposition: each precursor, after BuCCH [1-hexyne], on two surfaces. The first is bare W(110), and the second is amorphous Si₃N₄ with 4.3 NH₂ and 4.3 NH per nm²", "Selective deposition: HfCl₄ [hafnium tetrachloride], after each inhibitor, on two surfaces. The first is bare W(110), and the second is amorphous Si₃N₄ with 4.3 NH₂ and 4.3 NH per nm²"], "method": "Plane-wave PAW DFT, on periodic slabs. Learned potentials quenched any glass and proposed the poses and paths, and r²SCAN+rVV10 refined the lowest, so it gives the structures, bond lengths and charges. The other functionals' energies are single points on those structures, with hybrids only where the slab has a gap. A lower pose or path may exist, and only a few sorts of first reaction were searched. On a layer those were up to three sorts at what is left of the surface, and one attack on the inhibitor.", "known_errors": "Such calculations failed our test of whether they predict a measured selectivity. A kinetic rule, which we fixed beforehand, turned their energies into a call of growth on one surface, on the other, or with no selectivity. It was right for 22 of 50 published cases (44%), where always saying “no selectivity” is right for 25. Of the 25 selective cases it got 6 and had 3 backwards, and it called 9 of the other 25 selective. Where all the functionals agreed it was right for 19 of 38. On 24 further cases it got 11, as does that same guess. This tests the slabs, the energies and that rule together, and says nothing of any one energy's accuracy. The simpler comparisons of rates that are given here weren't tested themselves, and neither they nor the methods' agreement should be read as a forecast of whether or where a film grows. Each surface is one small, ideal patch, which is taken to stay as it is. A rate is that of the most reactive site that was found, however scarce, so a face with few such sites can seem as reactive as one with many. Steps, grain boundaries, dirt, later reactions, the precursor's decomposition in the gas and the growth of nuclei are left out, so a ratio of first steps' rates isn't a film's selectivity. This method's transition states missed our check against measurements: r²SCAN+rVV10 put 18 of 19, mostly of small molecules on silicon and metals, lower against the gas than experiments do, and was off by 0.38 eV on average (76% of their mean size, or 3.7 decades in a rate at 250 °C), and rev-vdW-DF2 by 0.30 eV (59%). A second check judged r²SCAN+rVV10's mean errors by pass marks that we fixed beforehand. Its measurements are mostly of small molecules, and its desorptions mostly of weakly bound ones, near 200 K. The 55 free-energy barriers to desorption from metals were 22% off, mostly too high, which passes, but is no better than guessing one value for all (rev-vdW-DF2 was 30% off, mostly too low, and misses). Without Au and Ag r²SCAN+rVV10's error is 32%, which would miss. The 31 on bare oxides and graphite were 18% off, which passes (rev-vdW-DF2 was 29% off, and misses). The 20 prefactors of desorption were 1.5 decades off, mostly too high, which only just passes, but is no better than guessing one value for all. The 16 free-energy barriers to a first reaction on metals were 26% off, mostly too low, which misses (rev-vdW-DF2 was 26% off, mostly too low, and misses). The 14 free-energy barriers to a layer's decomposition on metals were 51% off, mostly too high, which misses, and is no better than guessing one value for all (rev-vdW-DF2 was 50% off, and misses). The worst was four times too high, in a perfect layer that left its fragments no free site, and 3 more layers gave no value. The 10 chances that a precursor reacts at a collision were 4.2 decades off, too high in 8, which misses, and is no better than guessing one value for all (rev-vdW-DF2 was 4.0 decades off, too high in 8, and misses). About half of those references are our estimates from the dose that saturates a face, whereas the calculation is for its best site. The 12 chances that H₂ or CH₄ reacts at a collision with a metal were 1.6 decades off, too high in 12, which passes (rev-vdW-DF2 was 1.0 decades off, too high in 10, and passes). The 43 full layers' densities were 27% off, which misses. On metals the outcome was right for 42 of 43 molecules that react on heating, and 18 of 27 that leave whole, which misses. Another 5 of its slowest cases hadn't ended. No rate was checked for a precursor of Mo, Ru or Hf, on a native oxide, or for any precursor on a layer. The Si₃N₄ slab isn't in its lowest form. The values here count from the slab as it was prepared, unless they say otherwise.", "definitions": "Energies are electronic ones, in eV, with no zero-point term. A binding energy, a top and a reaction energy count from the surface and the molecule apart, and are negative where they lie lower. A reaction's top is its highest saddle, or what stands in for one, and its products may lie higher still. Its barrier is that top above the whole molecule's bound state, as it's given. No barrier was searched between that state and the gas or a path's start, so the desorption barrier is taken as the binding's size. A reaction's values are those of the site where its path was followed, and its product may lie lower at another. A table of the fastest reaction's rates takes each method's own fastest at each temperature. But on a layer each reaction's way in from the gas was followed too, and gives the top where it's the harder step. A layer's loss counts from the intact layer, with any co-reactant apart. It's that of one of the better-held molecules, so a weaker one may go sooner, and the last ones later. A method that has no value for it is given r²SCAN+rVV10's in the fates. Those and the uptakes are a freshly dosed layer's, before any co-reactant. A star marks what is bound to the surface, and ·H a molecule or ligand that has taken up a hydrogen.", "rates": {"about": "Rates are by transition-state theory, from each named method's energies on r²SCAN+rVV10's structures, with a value for each temperature. The spread is the range of the methods' logarithms. rev-vdW-DF2 and optB88-vdW are close kin, so their agreement shows little. Gases are ideal, with their translation, rigid rotation, symmetry number and spin. Calculated vibrations are r²SCAN+rVV10's harmonic ones, of the whole molecule and of the surface's light atoms that it engages. A small imaginary one counts as real, and any under 50 cm⁻¹ is raised to that. Vibrations from the clean face are r²SCAN+rVV10's harmonic ones for the same sort of state without the inhibitor, so they leave out any entropy that crowding takes. Estimated vibrations come from a rule of ours, which turns a gas's rigid motions into soft vibrations and is fitted to calculated ones, so their prefactors are only typical ones. On 919 calculated states, most of them outside that fit, it misses the free energy's thermal part by 12% on average (about 13-fold in a rate at 280 °C), and by far more with bulky ligands, so it's shifted to match a like calculated state where there is one. Every site is taken to cover 0.2 nm², to match the calculated one, to ignore its neighbours and to trap each molecule that strikes it while it's empty. Desorption follows from that by detailed balance. “At once” marks a constant over kT/h, about 10¹³ s⁻¹, where this theory fails and no spread is given. A reaction's rate is how fast an unreacted site is converted for good, if that were its only reaction. A product can fall back until its by-product leaves, or until a further step uses it up, which is assumed to take a second. Only the time that a site spends unreacted is counted, so a rate can exceed that step's. A layer's group that leaves as a molecule counts as lost only once it's in the gas. An H atom that splits off an arriving molecule on a metal is assumed not to return. The rate includes the wait for a molecule, so it can't exceed the collisions, and methods that all reach that limit may still differ on the barrier. Tunnelling, other conformers and a weakly bound molecule's free gliding are left out, so the spread isn't the whole error. These are single steps on an ideal face, and not rates of growth.", "celsius": [150, 250, 350], "pressures_Pa": {"precursor": 10, "inhibitor": 100, "co-reactant": 100}}, "surfaces": {"W(110)": {"is": "bare W(110)", "work_function_eV": {"r²SCAN+rVV10": 4.99}}, "Si₃N₄": {"is": "amorphous Si₃N₄ with 4.3 NH₂ and 4.3 NH per nm²", "note": "This is one patch of 1.2 nm² of one glass, whose sites differ from each other and from other patches'. Its top has tetrahedra that share an edge, which may be unusually reactive.", "slab's_band_edges_from_the_vacuum_eV": {"r²SCAN+rVV10": {"highest_filled": -4.53, "lowest_empty": -0.76}, "HSE06-D3(BJ)": {"highest_filled": -5.15, "lowest_empty": -0.75}}}}, "precursor_on_the_clean_surfaces": {"W(110)": {"cell": "1.13 nm², 64 atoms before the gas, 3×3 k-points and 510 eV", "whole_molecule": {"held_by": "4 bonds between its Hf and the face's W and 3 bonds between its Cl and the face's W", "shortest_distances_Å": {"its Hf to the face's W": 2.76, "its Cl to the face's W": 2.51}, "its_most_stretched_bond": "Hf–Cl, by 10%", "bader_charge_of_the_bound_molecule_e": -0.65, "binding_energy_eV": {"r²SCAN+rVV10": -3.09, "rev-vdW-DF2": -2.74, "optB88-vdW": -2.7, "spread": "0.39 eV (13%)"}, "vibrations": "calculated", "desorption": {"log10_prefactor_per_second_at_250_C": 17.4, "log10_rate_constant_per_second": {"r²SCAN+rVV10": [-18.1, -11.3, -6.7], "rev-vdW-DF2": [-14.0, -8.0, -3.9], "optB88-vdW": [-13.5, -7.6, -3.6], "spread": [4.6, 3.7, 3.1]}}}, "fastest_reaction_by_r²SCAN+rVV10_at_250_C": {"equation": "HfCl₄ → HfCl₃* + Cl*", "doubts": ["Some of these results are doubtful; see the notes after them."], "sort": "scission of its Hf–Cl bond", "lengths_at_its_top_Å": {"Hf–Cl, parting": 3.27}, "bader_charge_of_the_gas's_atoms_at_its_end_e": -1.16, "barrier_eV": {"r²SCAN+rVV10": 0.07, "rev-vdW-DF2": 0.12, "optB88-vdW": 0.26, "spread": "0.19 eV"}, "top_eV": {"r²SCAN+rVV10": -3.02, "rev-vdW-DF2": -2.62, "optB88-vdW": -2.44, "spread": "0.58 eV (19%)"}, "reaction_energy_eV": {"rev-vdW-DF2": -2.66, "optB88-vdW": -2.48}, "vibrations": "calculated", "log10_prefactor_per_second_at_250_C": 12.2, "notes_on_the_results": {"doubts": ["By r²SCAN+rVV10 at 250 °C its product mostly falls back, so its rate rests on the assumed further step, and would be higher if that is quicker, as when its parts move apart on the metal or one of them desorbs."]}}, "log10_rate_of_the_fastest_reaction_per_site_per_second": {"r²SCAN+rVV10": [-0.8, -0.7, -0.6], "rev-vdW-DF2": [-1.3, -1.1, -1.0], "optB88-vdW": [-3.1, -2.6, -2.2], "spread": [2.3, 1.9, 1.6]}}, "Si₃N₄": {"cell": "1.16 nm², 105 atoms before the gas, 1×1 k-points and 510 eV", "whole_molecule": {"held_by": "2 bonds between its Hf and the face's N and 1 hydrogen bond between its Cl and the face's H", "shortest_distances_Å": {"its Hf to the face's N": 2.32, "its Cl to the face's H": 2.37}, "its_most_stretched_bond": "Hf–Cl, by 7%", "bader_charge_of_the_bound_molecule_e": -0.2, "binding_energy_eV": {"r²SCAN+rVV10": -2.08, "rev-vdW-DF2": -1.84, "optB88-vdW": -2.03, "HSE06-D3(BJ)": -2.35, "ωB97M-V": -2.29, "spread": "0.51 eV (25%)"}, "vibrations": "calculated", "desorption": {"log10_prefactor_per_second_at_250_C": 17.7, "log10_rate_constant_per_second": {"r²SCAN+rVV10": [-5.6, -1.1, 1.9], "rev-vdW-DF2": [-2.8, 1.1, 3.8], "optB88-vdW": [-5.0, -0.7, 2.3], "HSE06-D3(BJ)": [-8.9, -3.8, -0.3], "ωB97M-V": [-8.2, -3.2, 0.1], "spread": [6.1, 4.9, 4.1]}}}, "fastest_reaction_by_r²SCAN+rVV10_at_250_C": {"equation": "N–H* + HfCl₄ → N–HfCl₃* + HCl", "sort": "exchange of its Cl with the face's N–H", "lengths_at_its_top_Å": {"N–H, parting": 1.52, "Hf–Cl, parting": 4.18, "Hf–N, forming": 2.13}, "barrier_eV": {"r²SCAN+rVV10": 0.79, "rev-vdW-DF2": 0.77, "optB88-vdW": 0.8, "HSE06-D3(BJ)": 0.85, "ωB97M-V": 0.97, "spread": "0.20 eV (25%)"}, "top_eV": {"r²SCAN+rVV10": -1.29, "rev-vdW-DF2": -1.07, "optB88-vdW": -1.22, "HSE06-D3(BJ)": -1.5, "ωB97M-V": -1.33, "spread": "0.43 eV (33%)"}, "reaction_energy_with_the_by_product_in_the_gas_eV": {"r²SCAN+rVV10": -0.81, "rev-vdW-DF2": -0.64, "optB88-vdW": -0.76, "HSE06-D3(BJ)": -1.02, "ωB97M-V": -0.99, "spread": "0.38 eV (47%)"}, "desorption_barrier_of_the_by_product_eV": {"r²SCAN+rVV10": 0.48, "rev-vdW-DF2": 0.44, "optB88-vdW": 0.48, "HSE06-D3(BJ)": 0.49, "ωB97M-V": 0.37, "spread": "0.12 eV (25%)"}, "vibrations": "calculated", "log10_prefactor_per_second_at_250_C": 12.0}, "log10_rate_of_the_fastest_reaction_per_site_per_second": {"r²SCAN+rVV10": [2.4, 4.0, 4.1], "rev-vdW-DF2": [3.1, 4.1, 4.1], "optB88-vdW": [2.3, 4.0, 4.1], "HSE06-D3(BJ)": [1.6, 3.9, 4.1], "ωB97M-V": [1.7, 3.7, 4.0], "spread": [1.5, 0.4, 0.1]}}}, "inhibitor_on_the_clean_surfaces": {"W(110)": {"cell": "1.13 nm², 64 atoms before the gas, 3×3 k-points and 510 eV", "whole_molecule": {"held_by": "6 bonds between its C and the face's W", "shortest_distances_Å": {"its C to the face's W": 2.14}, "its_most_stretched_bond": "C–C, by 19%", "bader_charge_of_the_bound_molecule_e": -1.31, "binding_energy_eV": {"r²SCAN+rVV10": -5.16, "rev-vdW-DF2": -4.61, "optB88-vdW": -4.44, "spread": "0.72 eV (14%)"}, "vibrations": "calculated", "desorption": {"log10_prefactor_per_second_at_250_C": 19.3, "log10_rate_constant_per_second": {"r²SCAN+rVV10": [-41.9, -30.1, -22.2], "rev-vdW-DF2": [-35.4, -24.9, -17.8], "optB88-vdW": [-33.3, -23.2, -16.4], "spread": [8.6, 6.9, 5.8]}}}, "fastest_reaction_by_r²SCAN+rVV10_at_250_C": {"equation": "BuCCH → C₆H₉* + H*, by C–H scission", "doubts": ["Some of these results are doubtful; see the notes after them."], "sort": "scission of its C–H bond", "lengths_at_its_top_Å": {"C–H, parting": 1.65}, "bader_charge_of_the_gas's_atoms_at_its_end_e": -1.99, "barrier_eV": {"r²SCAN+rVV10": 1.2, "rev-vdW-DF2": 1.13, "optB88-vdW": 1.15, "spread": "0.07 eV (6%)"}, "top_eV": {"r²SCAN+rVV10": -3.96, "rev-vdW-DF2": -3.48, "optB88-vdW": -3.29, "spread": "0.67 eV (17%)"}, "reaction_energy_eV": {"r²SCAN+rVV10": -5.21, "rev-vdW-DF2": -4.6, "optB88-vdW": -4.4, "spread": "0.81 eV (16%)"}, "vibrations": "calculated", "log10_prefactor_per_second_at_250_C": 13.7, "notes_on_the_results": {"doubts": ["By r²SCAN+rVV10 at 250 °C its H could return within a second, so its rate holds only if that H is carried off."]}}, "log10_rate_of_the_fastest_reaction_per_site_per_second": {"r²SCAN+rVV10": [0.7, 3.2, 4.7], "rev-vdW-DF2": [1.6, 3.9, 5.1], "optB88-vdW": [1.3, 3.6, 5.0], "spread": [0.9, 0.7, 0.4]}}, "Si₃N₄": {"cell": "1.16 nm², 105 atoms before the gas, 1×1 k-points and 510 eV", "whole_molecule": {"held_by": "no bond or hydrogen bond, going by distances", "shortest_distances_Å": {"its H to the face's N": 2.19}, "bader_charge_of_the_bound_molecule_e": -0.01, "binding_energy_eV": {"r²SCAN+rVV10": -0.79, "rev-vdW-DF2": -0.71, "optB88-vdW": -0.87, "HSE06-D3(BJ)": -0.87, "ωB97M-V": -0.83, "spread": "0.16 eV (20%)"}, "vibrations": "calculated", "desorption": {"log10_prefactor_per_second_at_250_C": 17.2, "log10_rate_constant_per_second": {"r²SCAN+rVV10": [8.9, 10.5, 11.6], "rev-vdW-DF2": [10.0, 11.4, 12.3], "optB88-vdW": [8.0, 9.8, 11.0], "HSE06-D3(BJ)": [8.0, 9.8, 11.0], "ωB97M-V": [8.5, 10.2, 11.3], "spread": [2.0, 1.6, 1.3]}}}, "fastest_reaction_by_r²SCAN+rVV10_at_250_C": {"equation": "BuCCH → C₆H₉* + H*, by C–H scission, opening one of the face's Si–N bonds", "sort": "scission of its C–H bond", "lengths_at_its_top_Å": {"C–H, parting": 2.02, "N–Si, parting": 1.9, "H–N, forming": 1.02, "C–Si, forming": 2.63}, "bader_charge_of_the_gas's_atoms_at_its_end_e": -0.46, "barrier_eV": {"r²SCAN+rVV10": 1.61, "rev-vdW-DF2": 1.56, "optB88-vdW": 1.61, "HSE06-D3(BJ)": 1.54, "ωB97M-V": 1.62, "spread": "0.08 eV (5%)"}, "top_eV": {"r²SCAN+rVV10": 0.82, "rev-vdW-DF2": 0.85, "optB88-vdW": 0.74, "HSE06-D3(BJ)": 0.67, "ωB97M-V": 0.79, "spread": "0.18 eV (22%)"}, "reaction_energy_eV": {"r²SCAN+rVV10": -0.55, "rev-vdW-DF2": -0.46, "optB88-vdW": -0.62, "HSE06-D3(BJ)": -0.58, "ωB97M-V": -0.5, "spread": "0.16 eV (29%)"}, "vibrations": "calculated", "log10_prefactor_per_second_at_250_C": 12.1}, "log10_rate_of_the_fastest_reaction_per_site_per_second": {"r²SCAN+rVV10": [-10.9, -8.9, -8.9], "rev-vdW-DF2": [-11.3, -9.5, -8.8], "optB88-vdW": [-9.9, -8.2, -7.8], "HSE06-D3(BJ)": [-9.1, -8.1, -8.7], "ωB97M-V": [-10.5, -9.0, -9.4], "spread": [2.2, 1.4, 1.6]}, "other_reactions": [{"equation": "N–H* + BuCCH → N–(BuCCH·H)*", "r²SCAN+rVV10": {"top_eV": 0.98, "reaction_energy_eV": -1.89}}, {"equation": "NH₂* + BuCCH → C₆H₉* + NH₃", "r²SCAN+rVV10": {"top_eV": 1.17, "reaction_energy_with_the_by_product_in_the_gas_eV": 0.01}}, {"equation": "BuCCH → C₆H₁₀*, with new covalent bonds", "r²SCAN+rVV10": {"top_eV": 1.45, "reaction_energy_eV": -1.77}}]}}, "inhibitor_layers": {"W(110)": {"form": "a layer of C₆H₉ from BuCCH, held by C–W bonds (BuCCH → C₆H₉* + ½ H₂)", "height_Å": 7.4, "bonds_to_the_face": {"C–W": {"for_each_molecule": 6.0, "mean_Å": 2.2}}, "share_of_the_face_hidden_from_above": 0.99, "widest_opening_from_above_Å": 0.3, "widest_opening_with_one_missing_Å": 0.6, "energy_of_adding_the_first_eV": {"r²SCAN+rVV10": -4.21, "rev-vdW-DF2": -3.8, "optB88-vdW": -3.69, "spread": "0.52 eV (12%)"}, "loss_by_H₂O": {"equation": "C₆H₉* + H₂O → BuCCH + OH* (one of its paths)", "doubts": ["Some of these results are doubtful; see the notes after them."], "top_eV": {"r²SCAN+rVV10": 0.36, "rev-vdW-DF2": 0.47, "optB88-vdW": 0.5, "spread": "0.14 eV (39%)"}, "note": "In r²SCAN+rVV10 its top is crossed far faster than this, and the rate is set by the escape of what leaves.", "reaction_energy_with_the_by_product_adsorbed_eV": {"r²SCAN+rVV10": -1.29, "rev-vdW-DF2": -1.13, "optB88-vdW": -1.18, "spread": "0.16 eV (12%)"}, "reaction_energy_with_the_by_product_in_the_gas_eV": {"r²SCAN+rVV10": 2.31, "rev-vdW-DF2": 2.12, "optB88-vdW": 2.07, "spread": "0.24 eV (10%)"}, "vibrations": "calculated", "log10_rate_per_molecule_per_second": {"r²SCAN+rVV10": [-21.3, -13.7, -9.9], "rev-vdW-DF2": [-17.3, -11.6, -8.4], "optB88-vdW": [-17.3, -11.2]}, "notes_on_the_results": {"doubts": ["The layer is crowded, in that its weakest molecule gains 1.4 eV less than a lone one in r²SCAN+rVV10. Any one molecule's loss can relieve that, so a fast loss may only thin the layer."]}}}, "Si₃N₄": {"no_layer": "No layer was built, since by r²SCAN+rVV10 the whole molecule leaves within a second even at 100 °C, and no reaction that was found would leave a lasting product within an hour at 1 kPa and up to 400 °C."}}, "precursor_on_a_full_layer": {"W(110)": {"cell": "1.48 nm², with 204 atoms in the slab and its layer, 2×2 k-points and a cutoff of 510 eV", "not_searched": ["No attack on the inhibitor was searched, since none of the usual sorts suits it and this precursor."], "whole_molecule": {"held_by": "no bond or hydrogen bond, going by distances", "shortest_distances_Å": {"its Hf to an inhibitor's H": 2.94}, "height_of_its_Hf_above_the_undisturbed_layer's_highest_heavy_atom_Å": 2.5, "bader_charge_of_the_bound_molecule_e": 0.01, "binding_energy_eV": {"r²SCAN+rVV10": -0.44, "rev-vdW-DF2": -0.37, "optB88-vdW": -0.56, "spread": "0.19 eV (43%)"}, "vibrations": "estimated", "desorption": {"log10_rate_constant_per_second": {"r²SCAN+rVV10": [12.5, "at once", "at once"], "rev-vdW-DF2": ["at once", "at once", "at once"], "optB88-vdW": [11.1, 12.2, 12.8]}}}, "fastest_reaction_by_r²SCAN+rVV10_at_250_C": {"doubts": ["Some of these results are doubtful; see the notes after them."], "sort": "scission of its Hf–Cl bond", "barrier_eV": {"r²SCAN+rVV10": 2.02, "rev-vdW-DF2": 2.23, "optB88-vdW": 2.17, "spread": "0.21 eV (10%)"}, "top_eV": {"r²SCAN+rVV10": 1.58, "rev-vdW-DF2": 1.86, "optB88-vdW": 1.6, "spread": "0.28 eV (18%)"}, "reaction_energy_eV": {"r²SCAN+rVV10": 1.06, "rev-vdW-DF2": 1.32, "optB88-vdW": 1.43, "spread": "0.37 eV (35%)"}, "vibrations": "from the clean face and estimated", "log10_prefactor_per_second_at_250_C": 12.1, "notes_on_the_results": {"doubts": ["A constrained structure stands in for its transition state, so its rate is rough. By r²SCAN+rVV10 at 250 °C its product mostly falls back, so its rate rests on the assumed further step, and would be higher if that is quicker.", "Its top is a structure with the whole precursor held where its way in between the inhibitors was hardest in the learned potential. That top, and so the barrier, are those of getting in between the inhibitors, and not of the change in bonds.", "The search moved inhibitors by up to 3.3 Å across the face, and the energies include that. No barrier to those moves was calculated, so the layer may block more than this shows.", "Other bonds changed too, or an inhibitor was pushed up, and the energies include that."]}}, "log10_rate_of_the_fastest_reaction_per_site_per_second": {"r²SCAN+rVV10": [-27.5, -25.0, -23.2], "rev-vdW-DF2": [-30.6, -27.4, -25.2], "optB88-vdW": [-31.9, -28.5, -26.1], "spread": [4.4, 3.5, 2.9]}}}, "precursor_on_a_layer_with_one_molecule_missing": {"W(110)": {"cell": "1.48 nm², with 189 atoms in the slab and its layer, 2×2 k-points and a cutoff of 510 eV", "not_searched": ["No attack on the inhibitor was searched, since none of the usual sorts suits it and this precursor."], "whole_molecule": {"held_by": "no bond or hydrogen bond, going by distances", "shortest_distances_Å": {"its Hf to an inhibitor's H": 3.44}, "height_of_its_Hf_above_the_undisturbed_layer's_highest_heavy_atom_Å": 2.1, "bader_charge_of_the_bound_molecule_e": 0.01, "binding_energy_eV": {"r²SCAN+rVV10": -0.4, "rev-vdW-DF2": -0.32, "optB88-vdW": -0.5, "spread": "0.18 eV (45%)"}, "vibrations": "estimated", "desorption": {"log10_rate_constant_per_second": {"r²SCAN+rVV10": ["at once", "at once", "at once"], "rev-vdW-DF2": ["at once", "at once", "at once"], "optB88-vdW": [11.9, 12.8, "at once"]}}}, "fastest_reaction_by_r²SCAN+rVV10_at_250_C": {"doubts": ["Some of these results are doubtful; see the notes after them."], "sort": "scission of its Hf–Cl bond", "barrier_eV": {"r²SCAN+rVV10": 1.19, "rev-vdW-DF2": 1.39, "optB88-vdW": 1.33, "spread": "0.20 eV (17%)"}, "top_eV": {"r²SCAN+rVV10": 0.78, "rev-vdW-DF2": 1.07, "optB88-vdW": 0.84, "spread": "0.29 eV (37%)"}, "reaction_energy_eV": {"r²SCAN+rVV10": -0.44, "rev-vdW-DF2": -0.1, "optB88-vdW": -0.04, "spread": "0.40 eV (91%)"}, "vibrations": "from the clean face and estimated", "log10_prefactor_per_second_at_250_C": 11.6, "notes_on_the_results": {"doubts": ["A constrained structure stands in for its transition state, so its rate is rough. By r²SCAN+rVV10 at 250 °C its product mostly falls back, so its rate rests on the assumed further step, and would be higher if that is quicker, as when its parts move apart on the metal or one of them desorbs.", "Its top is a structure with the whole precursor held where its way in between the inhibitors was hardest in the learned potential. That top, and so the barrier, are those of getting in between the inhibitors, and not of the change in bonds.", "Other bonds changed too, or an inhibitor was pushed up, and the energies include that."]}}, "log10_rate_of_the_fastest_reaction_per_site_per_second": {"r²SCAN+rVV10": [-11.3, -10.5, -11.0], "rev-vdW-DF2": [-14.7, -13.8, -13.8], "optB88-vdW": [-14.4, -14.4, -14.3], "spread": [3.4, 3.9, 3.3]}}}, "comparison": {"about": "These are calculated steps on ideal slabs, and no forecast of whether or where a film grows, even where the methods agree. A rule that we built on such steps called 22 of 50 published cases of selective deposition rightly (44%), where always saying “no selectivity” gets 25. What follows comes from the same states as the rates above. The precursor's uptake is how often an empty site gains it for at least a second. Where the bound molecule stays that long, every collision is assumed to count, less any that a calculated saddle before that state turns back. Otherwise it's the collisions times the chance of its likeliest reaction that leaves its central atom there. It has a range where a product can fall back or carry that atom off, or where the whole molecule, if it ignored its neighbours, would fill most sites but leaves within a second, as the further step that uses that state up takes a second or no time. Where r²SCAN+rVV10 has a by-product leave within that second, its calculated exit is the further step, and gives no range. By our own criterion the inhibitor stays where a lone molecule takes the layer's form within 100 s at 100 Pa, and then can't return to the gas within a second. A form that loses an H to a metal, or an acidic one to a bare metallic nitride's N or a metal's adsorbed O (whose hop to the metal is assumed), stays instead unless it's over 0.2 eV uphill in free energy, with that H adsorbed or gone as H₂ at 0.1 Pa, and always where we lack the H's energy. The layer is then taken to be complete, unless heat removes one of its molecules, or takes one over the top of a scission on a metal (other than a β hydrogen's), within a second, which may only thin it, and the precursor then has no rate. Nor has it where a form that wouldn't last crosses such a top, or loses one of two fragments other than H, sooner than it returns to the gas. Otherwise, where no form stays the surface is taken to be clean, though a few molecules may still break there, and where only another form does, whose layer wasn't calculated, the precursor has no rate. A layer is full by our own cut-off on what a further molecule gains, and a missing molecule's site is as it was before the inhibitor came. Further bonds, cross-links and reactions of a molecule's leftover ligands are left out, and only a few sorts of loss were searched. A form that has given off a by-product is assumed not to return, though on a hydroxylated oxide it might, by taking a neighbouring OH's proton.", "the_inhibitor's_fate": {"W(110)": {"note": "These leave out its decomposition, which has no calculated rate.", "r²SCAN+rVV10": ["stays unless it decomposes", "stays unless it decomposes", "stays unless it decomposes"], "rev-vdW-DF2": ["stays unless it decomposes", "stays unless it decomposes", "stays unless it decomposes"], "optB88-vdW": ["stays unless it decomposes", "stays unless it decomposes", "stays unless it decomposes"]}, "Si₃N₄": {"r²SCAN+rVV10": ["reacts too slowly to stay", "reacts too slowly to stay", "reacts too slowly to stay"], "rev-vdW-DF2": ["reacts too slowly to stay", "reacts too slowly to stay", "reacts too slowly to stay"], "optB88-vdW": ["reacts too slowly to stay", "reacts too slowly to stay", "reacts too slowly to stay"], "HSE06-D3(BJ)": ["reacts too slowly to stay", "reacts too slowly to stay", "reacts too slowly to stay"], "ωB97M-V": ["reacts too slowly to stay", "reacts too slowly to stay", "reacts too slowly to stay"]}}, "log10_of_the_precursor's_uptake_on_W(110)_over_that_on_Si₃N₄": {"without the inhibitor": {"r²SCAN+rVV10": [0.0, 0.0, 0.0], "rev-vdW-DF2": [0.0, 0.0, 0.0], "optB88-vdW": [0.0, 0.0, 0.0], "spread": [0.0, 0.0, 0.0]}}, "at_250_C": {"the inhibitor": "By r²SCAN+rVV10, on W(110) the inhibitor stays unless it decomposes, and on Si₃N₄ it reacts too slowly to stay. On W(110) one more molecule would still lower the free energy, by about 1.5 eV, so a real layer is probably denser, and may block better. On W(110) no rate is given for the layer's loss by heat.", "without the inhibitor": "By r²SCAN+rVV10, on W(110) the precursor binds by 3.1 eV and stays, and is assumed to be taken up at every collision, which is an upper limit, as any barrier on its way in is left out. On Si₃N₄ the precursor binds by 2.1 eV and stays, and is assumed to be taken up at every collision, which is an upper limit, as any barrier on its way in is left out. Its calculated uptake is within tenfold on the two by all 3 methods. It's over 1 s⁻¹ on both by all 3 methods."}}}